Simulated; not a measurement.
{"material": "amorphous Be₀.₈Si₀.₂O₁.₂ on monolayer WS₂", "family": "amorphous insulators on monolayer channels", "design": {"channel": "WS2", "host": "Be", "guest": "Si", "share": 0.2, "nitrogen": 0}, "what": "one periodic stack of amorphous Be₀.₈Si₀.₂O₁.₂ and monolayer WS₂, with two interfaces", "formula": "Be56W12H8O88S24Si14", "method": "A stack is periodic, with one perfect trigonal prismatic sheet of 12 formula units between the two faces of a film of the insulator. The film was melted and quenched alone by the learned potential PET-MAD, with every mass set to 25 u, and four hydrogens on each face, which extra anions balance (two H₂O in an oxide). Restraints kept it within 21 Å, the anions apart, and each hydrogen on an anion near its face. That potential, with D3's dispersion, laid the sheet on the film and set the stack's height. Then r²SCAN+rVV10 relaxed its atoms for up to about eight steps at Γ, and r²SCAN at one other k-point lined up the sheet and the film's middle by the potentials at their atoms. The insulator's edges are medians over 6 cells of the glass alone, which PET-MAD quenched and r²SCAN relaxed. They are from PBE0 with 1/ε∞ of exact exchange, in one snapshot of PET-MAD's zero-point and 300 K vibrations. The sheet is cut from the 2H crystal, as r²SCAN+rVV10 relaxes that. Its edges are the free sheet's in HSE06, each moved as spin–orbit coupling moves r²SCAN's. The code is our DFT code, but for the crystal, the spin–orbit shifts and the glass's ε∞, which are VASP's.", "check_against_measurements": {"summary": "This method failed its check, against 20 barriers for holes by photoemission on MoS₂ and WS₂ of one or more layers. A change of insulator was 1.31 eV off (root mean square), where 0.5 was allowed and predicting no change gives 1.28. The values were 1.0 eV off, and the worst, one each of TiO₂ and ZnO, 2.5 eV. Three changes of channel on silica were 0.95 eV off, against 0.57. Six conduction edges by internal photoemission were from 0.4 eV too low to 1.4 eV too high. These figures are from before hydrogen was tethered to the anions in the melt. The channel's gap, which the barrier for electrons subtracts, is unchecked, as are the density, the permittivity and the bonds.", "properties": {}}, "caveats": ["The barriers rest on the dipoles of the film's faces, which the potential and the assumed amount of hydrogen set, and the standard errors leave that out. The potential feels no long-range field, and nothing keeps a film unpolarised. So a stack's barriers are for the film's middle, between faces whose own can differ by 2 eV. An insulator that is grown on a sheet may meet it quite differently, and its screening of the sheet's gap isn't included.", "A stack has a gap if r²SCAN gives it over 0.3 eV at its one k-point. The others are averaged in, and the mean is unsound if they are the majority.", "By our own rule, a cell is partly crystallised if its cations' strongest Bragg peak is over half a perfect crystal's. Glassy ones have 0.15 to 0.4 of it, and some lie between.", "The hybrid's gaps of these glasses can miss those of real films by about 2 eV either way. Silica's is 9.9 eV against a measured 8.9 (Afanas'ev and Stesmans, 2000).", "The quick quench leaves defects in some films, such as molecules of water, or silicon with under four anions."], "this_stack": {"electron_barrier_ev": 2.948, "hole_barrier_ev": 3.317, "r2scan_gap_at_one_k_point_ev": 2.448}, "mean_of_all_stacks": {"electron_barrier_ev": 2.983, "hole_barrier_ev": 3.281, "percent_with_a_gap": 100.0}, "partly_crystallised": false, "strongest_bragg_peak_of_the_cations": 0.163, "closest_pair_across_without_hydrogen": {"atoms": "S–O", "angstrom": 2.79}, "hydrogens_on_no_anion": 0, "oxygens_with_two_or_more_hydrogens": 0, "silicons_with_under_four_anions": 0, "quench_ps": 15.0, "structure_from_learned_potential": {"lattice_angstrom": [[10.97, 0.0, 0.0], [-5.485, 9.5, 0.0], [0.0, 0.0, 23.763]], "sites_fractional": [["W", 0.1874, 0.6696, 0.0601], ["S", 0.8529, 0.3361, 0.995], ["S", 0.8539, 0.3358, 0.1267], ["W", 0.353, 0.0026, 0.061], ["S", 0.0194, 0.6689, 0.9952], ["S", 0.0219, 0.6696, 0.1256], ["W", 0.1865, 0.1692, 0.0611], ["S", 0.8515, 0.8353, 0.9962], ["S", 0.8537, 0.8359, 0.1276], ["W", 0.3534, 0.5024, 0.061], ["S", 0.0191, 0.1682, 0.9954], ["S", 0.0205, 0.1706, 0.127], ["W", 0.5197, 0.8369, 0.0623], ["S", 0.1868, 0.5021, 0.9945], ["S", 0.1874, 0.5029, 0.1252], ["W", 0.5199, 0.3356, 0.0618], ["S", 0.1858, 0.0022, 0.995], ["S", 0.1861, 0.0023, 0.1268], ["W", 0.6862, 0.6693, 0.0623], ["S", 0.3548, 0.3365, 0.9952], ["S", 0.3528, 0.336, 0.1271], ["W", 0.8528, 0.0025, 0.0619], ["S", 0.5201, 0.6715, 0.9971], ["S", 0.5184, 0.6685, 0.1275], ["W", 0.6865, 0.1689, 0.0613], ["S", 0.3544, 0.8367, 0.9951], ["S", 0.3512, 0.8354, 0.127], ["W", 0.8539, 0.502, 0.0616], ["S", 0.5201, 0.17, 0.9956], ["S", 0.5198, 0.1691, 0.1271], ["W", 0.0199, 0.836, 0.061], ["S", 0.6875, 0.5026, 0.9973], ["S", 0.6874, 0.5026, 0.1276], ["W", 0.0195, 0.3354, 0.0607], ["S", 0.6865, 0.0019, 0.9959], ["S", 0.6868, 0.0036, 0.1278], ["O", 0.6757, 0.3193, 0.6517], ["O", 0.479, 0.3843, 0.8288], ["Be", 0.3606, 0.6026, 0.3088], ["O", 0.0419, 0.4695, 0.5036], ["O", 0.0443, 0.588, 0.4176], ["O", 0.5049, 0.6169, 0.4423], ["Be", 0.9479, 0.6491, 0.6731], ["Be", 0.306, 0.6807, 0.6948], ["O", 0.309, 0.341, 0.3755], ["O", 0.7191, 0.8542, 0.8436], ["Be", 0.6384, 0.3336, 0.4891], ["Be", 0.3408, 0.3153, 0.7895], ["Be", 0.7688, 0.3665, 0.705], ["O", 0.0707, 0.3684, 0.8043], ["O", 0.331, 0.434, 0.7552], ["Be", 0.0958, 0.2803, 0.6437], ["Be", 0.4542, 0.0867, 0.4896], ["O", 0.9628, 0.6732, 0.4958], ["Si", 0.6419, 0.4477, 0.8067], ["O", 0.2774, 0.2389, 0.2871], ["O", 0.3969, 0.158, 0.6229], ["Si", 0.6158, 0.961, 0.4805], ["O", 0.1024, 0.3642, 0.4194], ["O", 0.7873, 0.3875, 0.4666], ["Be", 0.4796, 0.508, 0.8674], ["O", 0.5852, 0.6276, 0.5963], ["Be", 0.0842, 0.7355, 0.4481], ["Si", 0.5562, 0.192, 0.614], ["O", 0.9388, 0.7229, 0.7225], ["O", 0.7037, 0.6128, 0.7965], ["O", 0.7416, 0.465, 0.8615], ["Be", 0.8645, 0.436, 0.8505], ["O", 0.2734, 0.8954, 0.5835], ["Be", 0.2241, 0.0549, 0.4485], ["Be", 0.9284, 0.5148, 0.4742], ["Be", 0.547, 0.9196, 0.6533], ["O", 0.9158, 0.0735, 0.3688], ["O", 0.2543, 0.6176, 0.7637], ["Si", 0.8182, 0.1253, 0.3419], ["O", 0.5572, 0.1921, 0.4463], ["O", 0.8283, 0.7701, 0.5404], ["Be", 0.318, 0.2438, 0.6175], ["O", 0.3976, 0.364, 0.5744], ["Be", 0.0241, 0.8851, 0.864], ["Be", 0.1601, 0.7664, 0.613], ["Be", 0.6264, 0.8314, 0.3079], ["O", 0.2079, 0.4689, 0.3077], ["Be", 0.1177, 0.5299, 0.8031], ["O", 0.5572, 0.4244, 0.4966], ["O", 0.4791, 0.9665, 0.511], ["Be", 0.0639, 0.4027, 0.2812], ["O", 0.914, 0.7331, 0.8785], ["O", 0.9589, 0.6518, 0.2443], ["O", 0.7498, 0.5415, 0.5846], ["O", 0.4768, 0.8061, 0.6035], ["Be", 0.2182, 0.0482, 0.7511], ["Si", 0.0357, 0.4877, 0.6558], ["O", 0.8372, 0.8362, 0.6478], ["Be", 0.6825, 0.7467, 0.7848], ["Be", 0.2922, 0.9608, 0.3863], ["O", 0.8096, 0.2829, 0.8326], ["O", 0.9031, 0.8685, 0.433], ["O", 0.0047, 0.0062, 0.8434], ["O", 0.7667, 0.22, 0.3789], ["O", 0.6764, 0.9943, 0.3154], ["Si", 0.2014, 0.294, 0.4273], ["O", 0.8787, 0.0241, 0.5668], ["Be", 0.4861, 0.1558, 0.3833], ["O", 0.52, 0.2815, 0.3402], ["Be", 0.2996, 0.3887, 0.3096], ["O", 0.314, 0.1129, 0.3915], ["O", 0.4239, 0.8482, 0.7036], ["O", 0.4013, 0.8698, 0.8233], ["Be", 0.5392, 0.7384, 0.3979], ["Be", 0.1194, 0.1055, 0.6622], ["Be", 0.7043, 0.2384, 0.7823], ["Si", 0.3838, 0.5906, 0.7864], ["O", 0.4318, 0.9937, 0.3615], ["O", 0.182, 0.8877, 0.434], ["O", 0.5444, 0.0417, 0.6189], ["Be", 0.8615, 0.9652, 0.8101], ["O", 0.6311, 0.2741, 0.5553], ["O", 0.0189, 0.5611, 0.84], ["Be", 0.5893, 0.546, 0.4542], ["O", 0.2883, 0.6344, 0.4506], ["Be", 0.271, 0.0409, 0.575], ["O", 0.2409, 0.2787, 0.6656], ["O", 0.9209, 0.5022, 0.6942], ["Si", 0.8012, 0.7512, 0.3866], ["Be", 0.3931, 0.6108, 0.4823], ["O", 0.743, 0.6229, 0.4322], ["Be", 0.7516, 0.7069, 0.6014], ["Be", 0.511, 0.9136, 0.3589], ["O", 0.5329, 0.7082, 0.7645], ["O", 0.6459, 0.7615, 0.2518], ["O", 0.8126, 0.2547, 0.725], ["Be", 0.6425, 0.4016, 0.3159], ["O", 0.1512, 0.8591, 0.8557], ["O", 0.9365, 0.411, 0.6001], ["O", 0.2885, 0.3498, 0.4859], ["O", 0.1079, 0.3055, 0.573], ["Si", 0.85, 0.6057, 0.2939], ["O", 0.6473, 0.8519, 0.5128], ["Si", 0.4474, 0.6468, 0.6029], ["O", 0.4592, 0.7537, 0.3329], ["O", 0.4393, 0.526, 0.2888], ["Be", 0.035, 0.1231, 0.5783], ["O", 0.0426, 0.4815, 0.2322], ["O", 0.1053, 0.4003, 0.6807], ["Be", 0.9164, 0.2503, 0.8052], ["Be", 0.2805, 0.4269, 0.6923], ["O", 0.7467, 0.1164, 0.4769], ["O", 0.8093, 0.4549, 0.325], ["O", 0.2338, 0.1657, 0.7876], ["O", 0.367, 0.5816, 0.663], ["Be", 0.9061, 0.6736, 0.5597], ["Be", 0.7625, 0.6249, 0.8673], ["Be", 0.2742, 0.3961, 0.5483], ["Be", 0.3938, 0.2997, 0.5117], ["Be", 0.3553, 0.2359, 0.346], ["Be", 0.2842, 0.9074, 0.8251], ["O", 0.3743, 0.5526, 0.8524], ["O", 0.7126, 0.9866, 0.6754], ["Be", 0.0163, 0.3753, 0.5537], ["Be", 0.8454, 0.3424, 0.3384], ["Si", 0.9242, 0.8547, 0.7075], ["O", 0.3193, 0.9863, 0.7625], ["O", 0.6216, 0.6059, 0.8977], ["O", 0.35, 0.5667, 0.5479], ["O", 0.8591, 0.0977, 0.781], ["Be", 0.9714, 0.026, 0.4155], ["Be", 0.731, 0.2295, 0.4439], ["Si", 0.1305, 0.5151, 0.4443], ["Be", 0.5749, 0.4862, 0.565], ["Be", 0.5856, 0.6033, 0.2692], ["O", 0.3326, 0.1199, 0.5078], ["O", 0.6051, 0.0644, 0.7612], ["O", 0.9166, 0.2731, 0.3024], ["Be", 0.7903, 0.8915, 0.5343], ["O", 0.0012, 0.7099, 0.6128], ["O", 0.1734, 0.6516, 0.6526], ["Be", 0.032, 0.7018, 0.8594], ["O", 0.6783, 0.7681, 0.3599], ["Si", 0.7561, 0.088, 0.7292], ["Be", 0.4279, 0.9153, 0.5743], ["Be", 0.7603, 0.4027, 0.5943], ["O", 0.986, 0.1234, 0.6546], ["O", 0.1608, 0.0923, 0.5945], ["Si", 0.4379, 0.9345, 0.7609], ["Be", 0.8596, 0.7352, 0.4796], ["O", 0.0913, 0.9881, 0.7064], ["Be", 0.8449, 0.9918, 0.6327], ["O", 0.8953, 0.7329, 0.3383], ["O", 0.6619, 0.3499, 0.7607], ["O", 0.1158, 0.1228, 0.4416], ["O", 0.6807, 0.5379, 0.2781], ["O", 0.5604, 0.8864, 0.4188], ["O", 0.8286, 0.8684, 0.7556], ["H", 0.3128, 0.2325, 0.251], ["H", 0.7164, 0.812, 0.2238], ["H", 0.1325, 0.5417, 0.2151], ["H", 0.9925, 0.5797, 0.2366], ["H", 0.0933, 0.0805, 0.8247], ["H", 0.134, 0.3479, 0.7834], ["H", 0.6458, 0.8776, 0.8473], ["H", 0.636, 0.7009, 0.8959]]}, "structure_after_r2scan": {"lattice_angstrom": [[10.97, 0.0, 0.0], [-5.485, 9.5, 0.0], [0.0, 0.0, 23.763]], "sites_fractional": [["W", 0.2254, 0.715, 0.058], ["S", 0.8907, 0.3817, 0.9919], ["S", 0.8896, 0.379, 0.1241], ["W", 0.3904, 0.0478, 0.0581], ["S", 0.0579, 0.7137, 0.9926], ["S", 0.0599, 0.7154, 0.1241], ["W", 0.2238, 0.2144, 0.0579], ["S", 0.8901, 0.8811, 0.9927], ["S", 0.8911, 0.8813, 0.1248], ["W", 0.3909, 0.5477, 0.0576], ["S", 0.0566, 0.2139, 0.9919], ["S", 0.058, 0.2151, 0.1244], ["W", 0.5573, 0.8826, 0.0589], ["S", 0.2239, 0.5476, 0.9917], ["S", 0.2253, 0.5478, 0.1233], ["W", 0.5579, 0.3811, 0.0583], ["S", 0.2234, 0.0473, 0.9919], ["S", 0.224, 0.0483, 0.1242], ["W", 0.7242, 0.7145, 0.0589], ["S", 0.3914, 0.381, 0.9917], ["S", 0.3906, 0.3811, 0.124], ["W", 0.8908, 0.048, 0.0586], ["S", 0.558, 0.7178, 0.9936], ["S", 0.5559, 0.7138, 0.1241], ["W", 0.7238, 0.2143, 0.0579], ["S", 0.3915, 0.8819, 0.992], ["S", 0.3903, 0.8817, 0.1246], ["W", 0.892, 0.5475, 0.0592], ["S", 0.5571, 0.2145, 0.9919], ["S", 0.5573, 0.2142, 0.1242], ["W", 0.0575, 0.881, 0.0583], ["S", 0.727, 0.5481, 0.9942], ["S", 0.7242, 0.5474, 0.1251], ["W", 0.0571, 0.3808, 0.058], ["S", 0.7242, 0.0476, 0.9922], ["S", 0.7245, 0.0489, 0.1247], ["O", 0.6668, 0.3101, 0.652], ["O", 0.4677, 0.372, 0.8301], ["Be", 0.3554, 0.5948, 0.3106], ["O", 0.0349, 0.4602, 0.5042], ["O", 0.036, 0.5777, 0.4179], ["O", 0.4993, 0.6089, 0.4434], ["Be", 0.9404, 0.6401, 0.6742], ["Be", 0.2965, 0.6699, 0.6953], ["O", 0.303, 0.3326, 0.3773], ["O", 0.7089, 0.8433, 0.8446], ["Be", 0.6301, 0.3241, 0.4894], ["Be", 0.331, 0.3051, 0.7904], ["Be", 0.7593, 0.356, 0.7053], ["O", 0.0608, 0.3567, 0.8061], ["O", 0.3227, 0.4242, 0.7559], ["Be", 0.0857, 0.2696, 0.6445], ["Be", 0.4468, 0.0779, 0.4902], ["O", 0.956, 0.6637, 0.4966], ["Si", 0.6306, 0.4363, 0.8075], ["O", 0.2679, 0.2301, 0.2889], ["O", 0.3877, 0.1479, 0.6239], ["Si", 0.6092, 0.9531, 0.4817], ["O", 0.0934, 0.3534, 0.4202], ["O", 0.7796, 0.3782, 0.4674], ["Be", 0.4666, 0.4943, 0.8693], ["O", 0.5774, 0.6182, 0.5967], ["Be", 0.078, 0.7258, 0.4487], ["Si", 0.5471, 0.1821, 0.6145], ["O", 0.9291, 0.7123, 0.7236], ["O", 0.6914, 0.6011, 0.7971], ["O", 0.73, 0.4539, 0.8624], ["Be", 0.8536, 0.4256, 0.8514], ["O", 0.2644, 0.8853, 0.5839], ["Be", 0.2168, 0.0457, 0.4491], ["Be", 0.9206, 0.5055, 0.4746], ["Be", 0.5379, 0.9097, 0.6539], ["O", 0.9111, 0.0651, 0.3693], ["O", 0.2432, 0.6058, 0.7641], ["Si", 0.8136, 0.1166, 0.3421], ["O", 0.5495, 0.1823, 0.4466], ["O", 0.8205, 0.7605, 0.5407], ["Be", 0.3092, 0.2338, 0.6181], ["O", 0.3898, 0.3545, 0.5753], ["Be", 0.0129, 0.875, 0.8641], ["Be", 0.1514, 0.756, 0.6134], ["Be", 0.6211, 0.8232, 0.3091], ["O", 0.2024, 0.4624, 0.3104], ["Be", 0.1066, 0.5182, 0.8035], ["O", 0.5495, 0.4152, 0.4968], ["O", 0.4714, 0.9574, 0.5116], ["Be", 0.0599, 0.3946, 0.282], ["O", 0.9026, 0.7228, 0.8786], ["O", 0.9505, 0.6379, 0.2428], ["O", 0.7419, 0.5307, 0.5846], ["O", 0.4679, 0.796, 0.6042], ["Be", 0.2086, 0.0379, 0.7515], ["Si", 0.0263, 0.4773, 0.6563], ["O", 0.8284, 0.8263, 0.6485], ["Be", 0.6716, 0.7356, 0.7858], ["Be", 0.285, 0.9518, 0.3866], ["O", 0.7993, 0.2725, 0.8336], ["O", 0.8993, 0.8582, 0.4326], ["O", 0.9939, 0.9971, 0.8445], ["O", 0.7609, 0.2106, 0.3795], ["O", 0.6721, 0.9862, 0.3154], ["Si", 0.1935, 0.2846, 0.4284], ["O", 0.8718, 0.0144, 0.5673], ["Be", 0.4792, 0.1463, 0.3836], ["O", 0.5126, 0.272, 0.3406], ["Be", 0.2933, 0.3811, 0.3115], ["O", 0.3061, 0.1034, 0.3921], ["O", 0.4144, 0.837, 0.704], ["O", 0.3898, 0.8583, 0.8234], ["Be", 0.5357, 0.7314, 0.3993], ["Be", 0.1088, 0.0945, 0.6628], ["Be", 0.6957, 0.2287, 0.7829], ["Si", 0.3737, 0.5804, 0.7874], ["O", 0.4246, 0.9842, 0.3617], ["O", 0.176, 0.8782, 0.4348], ["O", 0.5356, 0.032, 0.6197], ["Be", 0.8508, 0.9548, 0.8111], ["O", 0.6206, 0.263, 0.5555], ["O", 0.0072, 0.5513, 0.8393], ["Be", 0.5824, 0.5362, 0.4541], ["O", 0.2806, 0.624, 0.4508], ["Be", 0.2616, 0.0302, 0.5756], ["O", 0.232, 0.2682, 0.6662], ["O", 0.9118, 0.4921, 0.6946], ["Si", 0.7961, 0.7406, 0.3864], ["Be", 0.3863, 0.6023, 0.483], ["O", 0.7366, 0.6128, 0.4322], ["Be", 0.7436, 0.6995, 0.602], ["Be", 0.5032, 0.904, 0.3601], ["O", 0.5226, 0.699, 0.7655], ["O", 0.6412, 0.7527, 0.2531], ["O", 0.8015, 0.2438, 0.7253], ["Be", 0.6351, 0.3911, 0.3156], ["O", 0.1394, 0.8497, 0.8538], ["O", 0.9273, 0.4005, 0.6003], ["O", 0.2807, 0.341, 0.4868], ["O", 0.0989, 0.2948, 0.5735], ["Si", 0.8428, 0.5937, 0.2929], ["O", 0.6393, 0.8431, 0.5141], ["Si", 0.4392, 0.637, 0.6035], ["O", 0.4545, 0.746, 0.334], ["O", 0.4334, 0.5174, 0.2902], ["Be", 0.0284, 0.1142, 0.5766], ["O", 0.0449, 0.4751, 0.232], ["O", 0.0956, 0.3899, 0.6813], ["Be", 0.9066, 0.2382, 0.8084], ["Be", 0.2726, 0.4164, 0.693], ["O", 0.7401, 0.1088, 0.4786], ["O", 0.8017, 0.4437, 0.3246], ["O", 0.2244, 0.1556, 0.7877], ["O", 0.3582, 0.5705, 0.6633], ["Be", 0.8979, 0.6633, 0.5605], ["Be", 0.7508, 0.6138, 0.8683], ["Be", 0.2664, 0.3869, 0.5491], ["Be", 0.3863, 0.2905, 0.5124], ["Be", 0.3483, 0.2274, 0.347], ["Be", 0.274, 0.8976, 0.8245], ["O", 0.3634, 0.5412, 0.8531], ["O", 0.7031, 0.9761, 0.6759], ["Be", 0.007, 0.3645, 0.554], ["Be", 0.8388, 0.3326, 0.3386], ["Si", 0.9139, 0.8439, 0.7084], ["O", 0.311, 0.9773, 0.7621], ["O", 0.6091, 0.5946, 0.8984], ["O", 0.3419, 0.557, 0.5485], ["O", 0.8486, 0.0873, 0.7822], ["Be", 0.9657, 0.0159, 0.4158], ["Be", 0.7242, 0.2204, 0.4445], ["Si", 0.1226, 0.5051, 0.4445], ["Be", 0.5686, 0.4772, 0.5656], ["Be", 0.5793, 0.594, 0.2698], ["O", 0.3255, 0.1113, 0.5085], ["O", 0.5955, 0.0531, 0.7621], ["O", 0.912, 0.2651, 0.3028], ["Be", 0.7827, 0.8821, 0.5348], ["O", 0.9928, 0.701, 0.6137], ["O", 0.1645, 0.6411, 0.6527], ["Be", 0.0202, 0.6922, 0.8579], ["O", 0.6738, 0.7605, 0.3612], ["Si", 0.7466, 0.0776, 0.7298], ["Be", 0.4194, 0.9053, 0.5748], ["Be", 0.7523, 0.3924, 0.5943], ["O", 0.9763, 0.1137, 0.6567], ["O", 0.1511, 0.0818, 0.5946], ["Si", 0.4284, 0.9239, 0.7611], ["Be", 0.8533, 0.7258, 0.4799], ["O", 0.0813, 0.9768, 0.7068], ["Be", 0.8373, 0.9836, 0.6334], ["O", 0.8878, 0.7215, 0.3373], ["O", 0.6522, 0.3395, 0.7615], ["O", 0.1085, 0.1134, 0.4429], ["O", 0.6735, 0.5272, 0.2775], ["O", 0.5558, 0.8796, 0.4197], ["O", 0.8184, 0.8579, 0.7563], ["H", 0.2999, 0.2205, 0.2526], ["H", 0.7236, 0.8053, 0.2304], ["H", 0.1382, 0.5408, 0.2189], ["H", 0.9871, 0.5684, 0.2354], ["H", 0.082, 0.071, 0.8256], ["H", 0.1229, 0.3347, 0.7851], ["H", 0.6358, 0.867, 0.8489], ["H", 0.6233, 0.6896, 0.8964]]}, "definitions": "The barrier for holes is the channel's valence edge less the insulator's, and that for electrons is the insulator's conduction edge less the channel's. By our own rule, the glass's valence edge passes over one filled level for every 20 anions, which in oxides usually puts it 0.2 to 0.7 eV under the highest, and with nitrogen can put it further. Its conduction edge passes over up to as many empty levels that are spread over fewer than ten atoms.", "run_times": ["r²SCAN and HSE06 on the channel in our DFT code, 2 runs (3 to 12 atoms): 22 to 28 s each on 16 vCPUs (AMD EPYC, Intel Xeon).", "melt, quench and vibrations of the glass with PET-MAD, 6 runs (143 atoms): 2,353 to 3,556 s each on 4 vCPUs (AMD EPYC).", "r²SCAN relaxation of the glass in our DFT code, 6 runs (143 atoms): 131 to 321 s each on 16 vCPUs (AMD EPYC, Intel Xeon).", "levels of the glass in our DFT code, once with HSE06 and twice with dielectric-dependent PBE0, 6 runs (143 atoms): 154 to 404 s each on 16 vCPUs (AMD EPYC, Intel Xeon).", "melt and quench of the film with PET-MAD, 16 runs (166 atoms): 2,643 to 6,066 s each on 4 vCPUs (AMD EPYC).", "relaxation of the sheet on the film with PET-MAD and D3, 16 runs (202 atoms): 219 to 972 s each on 4 vCPUs (AMD EPYC, Intel Xeon).", "r²SCAN+rVV10 relaxation of the stack in our DFT code, 16 runs (202 atoms): 45 to 207 s each on 16 vCPUs (AMD EPYC, Intel Xeon)."]}